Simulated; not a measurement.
{"formula": "Ba2MnScO6", "space_group": "Fm-3m", "property": "band gap", "method": {"name": "HSE06, without phonons or spin–orbit coupling", "program": "dft", "known_error": "In our tests HSE06 and r²SCAN disagreed on which magnets are half-metals, as on Co₂MnSi and Co₂FeSi, and we have no test of one spin's gap against measurement."}, "notes": ["HSE06 exaggerates a metal's splitting of the spins, and can make a half-metal of one that really has no such gap, or no moments.", "The calculation keeps the crystal's symmetry, so it could miss a gap that needs orbitals or charges to order, or atoms to pair.", "The remaining notes are on the crystal's structure and ground state.", "r²SCAN+U can choose the wrong magnetic order, or give one to a crystal that really has none."], "caution": "The crystal's structure or ground state is in some doubt; see the notes after the results.", "values": {"band_gap_eV": 0.0, "gap_of_one_spin_eV": 4.0, "sizes_of_the_largest_moments_within_atomic_spheres_μB": {"Mn": 2.56, "O": 0.18}}, "structure": {"cell": {"a": 8.063}, "sites": [["Ba", "8c", 0.25, 0.25, 0.25], ["Mn", "4a", 0, 0, 0], ["Sc", "4b", 0.5, 0.5, 0.5], ["O", "24e", 0.2381, 0, 0]], "relaxed_in": "r²SCAN+U (U = 1.7 eV on Mn)", "starting_structure": "a calculated one from the Alexandria database"}, "ground_state": {"method": "r²SCAN+U", "program": "dft", "energy_above_hull_meV_per_atom": 37, "band_gap_eV": 0.0, "magnetic_order": "ferromagnetic"}, "notes_on_the_results": {"notes": ["It is a half-metal in HSE06: the majority spin has a gap of 4.00 eV, with the Fermi level about 0.6 eV above the gap's lower edge.", "In r²SCAN+U it is a half-metal too.", "The remaining notes are on the crystal's structure and ground state.", "The Mn ions lie on a symmetry axis and, by a rough count from the net moment, may have their d level partly filled. Uniform strains that split it led to no clearly lower state, but no run started from a Jahn–Teller distortion that alternates from ion to ion. So r²SCAN+U could have missed a gap that needs such a distortion, or an order of the orbitals or charges.", "The crystal comes out as a metal with its U, which suits insulators: a U favours moments, and an order of charges or orbitals that would open a gap can be missed."]}, "run_times": {"this_property": ["HSE06 single point with band energies, 2 runs (10 atoms, 5×5×5 k-mesh, bands at 8 k-points, spin-polarised): 37 to 45 s each on 16 vCPUs (Intel Xeon).", "PBEsol+U single point, 6 runs (10 atoms, 3×3×3 k-mesh, spin-polarised): 4 to 6 s each on 4 vCPUs (Intel Xeon), summing to 31 s.", "PBEsol+U search for the lowest filling of the orbitals (10 atoms, 3×3×3 k-mesh, spin-polarised, light settings): 4 s on 4 vCPUs (Intel Xeon).", "Together these used 24 vCPU-minutes."]}}